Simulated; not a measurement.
{"formula": "NiVO4", "space_group": "Imma", "property": "magnetic ordering temperature, exchange couplings and magnons", "method": {"name": "r²SCAN+U (U = 2.4 eV on Ni and 1 eV on V) fit to collinear orders' energies, with a classical Monte Carlo", "program": "The DFT code and UppASD 6.0.2", "known_error": "On oxides and fluorides with a U it was mostly too low, and came within a quarter of the measured ordering temperature for 7 of 9 in our first test but only 1 of 11 in a second, where it gave 0.1 to 2 times the measured one, and it was far too high for a ferromagnetic iodide."}, "notes": ["The couplings are from the energies of collinear orders, with the relaxed crystal held. 17 runs were made, in cells of up to 24 atoms. The k-meshes have 96 to 192 points.", "The magnons are from linear spin-wave theory without anisotropy.", "The Curie–Weiss temperature is much rougher than an ordering temperature, and can have the wrong sign where couplings compete.", "A coupling's neighbours are the number of such pairs that an atom of its first site has, on average.", "With the same couplings, quantum spins S would have mean-field and Curie–Weiss temperatures (S + 1)/S times as large as these classical ones.", "With a U the couplings and magnons may still be too strong. Classical spins order too low, which can hide that in the temperature.", "The remaining notes are on the crystal's structure and ground state.", "In our tests on oxides, the gap in r²SCAN with a U missed measured ones by 0.5 eV on average, and was about as often too wide as too narrow.", "r²SCAN+U can choose the wrong magnetic order, or give one to a crystal that really has none."], "values": {"neel_temperature_K": 17, "mean_field_temperature_K": 30, "curie_weiss_temperature_K": -22, "model_keeps_the_order": true, "magnon_bandwidth_meV": 16, "fastest_magnon_speed_km_per_s": 8.7, "slowest_magnon_speed_km_per_s": 2.1, "mean_spins_with_what_they_induce_μB": {"Ni": 1.0}, "chief_couplings": [{"pair": "Ni–Ni", "distance_Å": 2.85, "neighbours": 2, "spins": "opposed", "J_meV": -2.33}, {"pair": "Ni–Ni", "distance_Å": 4.57, "neighbours": 4, "spins": "half opposed", "J_meV": 0.04}, {"pair": "Ni–Ni", "distance_Å": 5.39, "neighbours": 4, "spins": "half opposed", "J_meV": 0.16}, {"pair": "Ni–Ni", "distance_Å": 5.39, "neighbours": 4, "spins": "half opposed", "J_meV": 0.07}, {"pair": "Ni–Ni", "distance_Å": 5.71, "neighbours": 2, "spins": "parallel", "J_meV": 0.09}, {"pair": "Ni–Ni", "distance_Å": 6.74, "neighbours": 4, "spins": "parallel", "J_meV": 0.05}, {"pair": "Ni–Ni", "distance_Å": 6.8, "neighbours": 2, "spins": "opposed", "J_meV": -1.31}]}, "structure": {"cell": {"a": 5.709, "b": 6.11, "c": 6.8}, "sites": [["Ni", "4c", 0.25, 0.25, 0.25], ["V", "4e", 0, 0.25, 0.7082], ["O", "8h", 0, 0.0521, 0.238], ["O", "8i", 0.2371, 0.25, 0.5619]], "relaxed_in": "r²SCAN+U (U = 2.4 eV on Ni and 1 eV on V)", "starting_structure": "a calculated one from the Alexandria database"}, "ground_state": {"method": "r²SCAN+U", "program": "dft", "energy_above_hull_meV_per_atom": 128, "magnetic_order": "antiferromagnetic"}, "notes_on_the_results": {"notes": ["They are fitted to E = −Σ J e·e over pairs of unit vectors, so a positive J favours parallel spins. There are 8 couplings, out to 6.8 Å, which take in those of longer bonds. Of the couplings, 1 is too small to tell from none, and taken as none. The fit misses the energies by 0.06 meV per spin, where those energies span 7.9 meV per spin.", "All of one atom's couplings add up to: Ni +7.68 meV. In such a sum each counts as positive where it favours this order. In the model, parallel spins lie 6.7 meV per spin above this order, with the structure held.", "In the model this order is stable against every small turn, so no spiral, canting or other order lies lower."]}, "run_times": {"this_property": ["r²SCAN+U single point, 15 runs (24 atoms, 96 k-points, spin-polarised): 12 to 36 s each on 16 vCPUs (AMD EPYC), summing to 4.6 min.", "r²SCAN+U single point, 2 runs (12 atoms, 192 k-points, spin-polarised): 15 to 18 s each on 4 vCPUs (AMD EPYC).", "UppASD, classical Heisenberg Monte Carlo temperature scan with the model's ground state and spin waves (4 spins and 44 couplings per cell, supercells of some thousands of spins): 17 s on 16 vCPUs (AMD EPYC).", "Together these used 80 vCPU-minutes."]}}